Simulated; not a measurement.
{"formula": "K3Ce2VSe6", "space_group": "C2/m", "property": "relaxed structure and formation energy", "method": {"name": "r²SCAN+rVV10", "program": "dft", "known_error": "On compounds with a large volume per atom in our tests, it missed measured formation enthalpies by 0.06 eV per atom and volumes by 1.7% on average. Its competing phases and elements may have used any of our builds. Put on one zero, their energies agreed within 0.13 meV per atom in nine of ten, but about one magnetic run in fifty ended in another state."}, "notes": ["A learned potential took the relaxation's first steps, and DFT finished it. No distortion of lower symmetry was looked for, except any that an order of spins or orbitals brings, so the crystal may be unstable against one.", "The hull is built from a list of measured and predicted phases of these elements, in the same method. Most of those were relaxed by a learned potential and then loosely by DFT, which in a few left the potential's cell as it was.", "In our tests the cohesive energies of 22 transition metals missed by 0.4 eV per atom on average, and a compound carries its elements' errors in proportion.", "The states at the Fermi level are averaged over about 0.1 eV.", "A label such as K1 counts that element's sites, in the structure's order.", "The formation energy is relative to bcc K, fcc Ce, bcc V and trigonal Se.", "Our list of phases has no other structure of this formula, so none was compared.", "r²SCAN leaves the 4f electron of trivalent Ce at the Fermi level, which can make an insulator a metal. A partly filled 4f shell has several states in r²SCAN, and a calculation can end in one that is up to 0.1 eV per atom above the lowest.", "Without a U, r²SCAN+rVV10 can turn an insulating sulfide or selenide with moments into a metal, as r²SCAN did GaV₄S₈ in our tests, though most such metals had no gap in HSE06 either.", "r²SCAN+rVV10 can give a metal moments that are too large, or that the real one lacks, and can choose the wrong order.", "The moment on Ce is the spin alone, without the orbital moment, which opposes the spin and is usually larger."], "structure": {"cell": {"a": 7.184, "b": 12.467, "c": 7.95, "beta": 107.71}, "sites": [["K", "2a", 0, 0, 0], ["K", "4g", 0, 0.3298, 0], ["Ce", "4h", 0, 0.1666, 0.5], ["V", "2d", 0, 0.5, 0.5], ["Se", "4i", 0.2542, 0, 0.7051], ["Se", "8j", 0.2252, 0.3433, 0.7048]], "relaxed_in": "r²SCAN+rVV10", "before_relaxation": {"source": "a calculated one from the Alexandria database", "space_group": "C2/m", "cell": {"a": 7.225, "b": 12.523, "c": 8.058, "beta": 107.5}, "sites": [["K", "2a", 0, 0, 0], ["K", "4g", 0, 0.3302, 0], ["Ce", "4h", 0, 0.1663, 0.5], ["V", "2d", 0, 0.5, 0.5], ["Se", "4i", 0.2559, 0, 0.7018], ["Se", "8j", 0.2231, 0.344, 0.7012]]}}, "values": {"formation_energy_eV_per_atom": -1.702, "energy_above_hull_meV_per_atom": 47, "cohesive_energy_eV_per_atom": 4.42, "band_gap_eV": 0.0, "states_at_fermi_level_per_eV_per_atom": 0.72, "unenhanced_sommerfeld_coefficient_mJ_per_K2_per_mol_of_atoms": 1.7, "density_g_per_cm3": 4.52, "volume_Å3_per_atom": 28.26, "magnetic_order": "antiferromagnetic", "kind_of_order_is_decided_in_this_method": true, "net_moment_μB_per_formula_unit": 0.0, "dimensions_of_bonding": 3, "is_polar": false, "nearest_neighbours_Å": {"V–Se": 2.74, "Ce–Se": 2.91, "K–Se": 3.22}, "neighbours": {"K1": "6 Se (4 at 3.22 and 2 at 3.38 Å) [KSe₆ octahedron, angles 75 to 105°]", "K2": "6 Se (2 at 3.23, 2 at 3.26 and 2 at 3.35 Å) [KSe₆ octahedron, angles 74 to 103°]", "Ce": "6 Se (2 at 2.91 and 4 at 2.92 Å) [CeSe₆ octahedron, angles 82 to 95°]", "V": "6 Se at 2.74 Å [VSe₆ octahedron]", "Se1": "1 V at 2.74 Å, 2 Ce at 2.91 Å and 3 K (2 at 3.26 and 1 at 3.38 Å)", "Se2": "1 V at 2.74 Å, 2 Ce at 2.92 Å and 3 K (1 at 3.22, 1 at 3.23 and 1 at 3.35 Å)"}, "lowest_mixture_of_other_formulas": [{"formula": "KCeSe2", "space_group": "R-3m", "share_of_atoms": 0.667, "formation_energy_eV_per_atom": -2.028, "structure_is_by_analogy": true}, {"formula": "K3VSe4", "space_group": "Pnma", "share_of_atoms": 0.222, "formation_energy_eV_per_atom": -1.254, "structure_is_from": "Alexandria"}, {"formula": "VSe", "space_group": "P6_3/mmc", "share_of_atoms": 0.111, "formation_energy_eV_per_atom": -1.064, "structure_is_from": "the Materials Project"}], "energy_above_that_mixture_meV_per_atom": 47}, "notes_on_the_results": {"notes": ["Through its 6 Se, Ce shares edges with 3 Ce and 3 V. Through its 6 Se, V shares edges with 6 Ce. That count leaves out K.", "Any gap is under 0.05 eV, as the valence and conduction bands touch or nearly do."]}, "run_times": {"relaxation_and_ground_state": ["The learned potential PET-OMat, first guess at the structure, which DFT may not use (12 atoms): 8 s on 4 vCPUs (Intel Xeon).", "r²SCAN+rVV10 single point (12 atoms, 30 k-points, spin-polarised): 3.0 min on 4 vCPUs (Intel Xeon).", "r²SCAN+rVV10 single point, 10 runs (spin-polarised, light settings): from 71 s (12 atoms, 160 k-points) to 15 min (12 atoms, 180 k-points) on 16 vCPUs (Intel Xeon), summing to 42 min.", "r²SCAN+rVV10 single point (24 atoms, 147 k-points, spin-polarised): 9.7 min on 32 vCPUs (Intel Xeon).", "r²SCAN+rVV10 relaxation (12 atoms, 108 k-points, spin-polarised, 5 steps): 38 s on 16 vCPUs (Intel Xeon).", "r²SCAN+rVV10 single point, 6 runs: from 17 s (12 atoms, 180 k-points, light settings) to 2.6 min (24 atoms, 90 k-points, spin-polarised, light settings) on 16 vCPUs (Intel Xeon), summing to 8.3 min.", "r²SCAN+rVV10 single point, with its SCF unconverged (12 atoms, 180 k-points, spin-polarised, light settings): 4.5 min on 16 vCPUs (Intel Xeon).", "r²SCAN+rVV10 single point with band energies (24 atoms, 147 k-points, bands at 120 k-points, spin-polarised): 3.0 min on 16 vCPUs (Intel Xeon).", "r²SCAN+rVV10 single point with band energies (24 atoms, 147 k-points, bands at 120 k-points, spin-polarised): 9.6 min on 32 vCPUs (Intel Xeon).", "Together these used 26 vCPU-hours."]}}